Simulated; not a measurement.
{"material": "amorphous SiO₂/largely crystalline HfO₂ with an oxide layer of 75% Ca and 25% W", "family": "dipole layers between amorphous silica and largely crystalline hafnia", "design": {"dopant": "W", "codopant": "Ca", "share": 75}, "added_cations_1e14_per_cm2": {"Ca": 5.44, "W": 1.81}, "method": "Learned potentials made this structure. NEP89 quenched the two films, and PET-MAD relaxed them, and then, with every mass set to 25 u, melted the middle of the stack at 5000 K, held it at 3200 K for 4.5 ps, cooled it to 1400 K in 9 ps and then to 100 K, and relaxed it. r²SCAN at 500 eV (PAW, Γ point, dipole correction) then relaxed it for up to 12 steps, towards 0.12 eV/Å. Atoms tagged 0 stayed where the potentials put them, and those tagged 2 moved as one body. The undoped stacks' and crystalline oxides' values were calculated beforehand in the DFT code, with the same PAW files. A threshold shift is the vacuum step of a blank, which is the same stack with a layer of HfO₂, less this stack's.", "check_against_measurements": "This method missed its check: for six elements, differences between mean shifts were 0.32 V off, where 0.25 was allowed and predicting no change gives 0.44. That supports a large change's direction, and not its size. The other quantities are unchecked. No measured shift was compared for Ca. No measured shift was compared for W.", "limits": "There is no silicon channel, gate metal or fixed charge, and the layer was put at the interface by hand. The potentials have no explicit long-range electrostatics. PET-MAD's energies favour large dipoles more than r²SCAN's do, so it probably exaggerates differences between layers. The slab's free faces can set its gap. The melt's height is fixed by an assumed volume for each oxide, which the added thickness mostly repeats.", "note": "This is one small glass. Its step scatters from glass to glass by 0.6 to 1.2 V, depending on the layer, so only the mean of many is a prediction. A state's shares are as the DFT code divides it among the atoms, and another division would give other shares.", "zero_of_the_shifts": "The blank only adds HfO₂ to HfO₂, which should shift nothing, yet its vacuum step lies 0.26 ± 0.05 V from that of the stack with no layer, for an unknown cause. So the zero of these shifts is unsure by about that much, and those from the blank were mostly more negative than the measured ones.", "threshold_shift_of_all_cells_V": {"mean": -0.67, "standard_error": 0.084, "cells": 128, "mean_from_the_stack_with_no_layer": -0.406}, "r2SCAN": {"vacuum_step_hafnia_less_silica_eV": -0.427, "slab_gap_eV": 3.603, "highest_filled_state_shares": {"Si": 0.0, "O": 0.96, "Hf": 0.04, "Ca": 0.0, "W": 0.0}, "lowest_empty_state_shares": {"Si": 0.0, "O": 0.39, "Hf": 0.04, "Ca": 0.04, "W": 0.54}, "threshold_shift_V": -0.425, "largest_force_left_eV_per_angstrom": 0.11, "dopants": {"Ca": {"effective_coordination_number": 4.69, "oxygen_bond_angstrom": 2.357, "share_of_its_oxygens_on_Si": 0.43, "share_of_its_oxygens_on_Hf": 0.62}, "W": {"effective_coordination_number": 4.73, "oxygen_bond_angstrom": 1.844, "share_of_its_oxygens_on_Si": 0.1, "share_of_its_oxygens_on_Hf": 0.6}}, "Si_O_Si_bridges": 42, "oxygens_on_one_Si": 12, "O_O_bonds": 0}, "structure_from_the_learned_potentials": {"cell_angstrom": [10.5, 10.5, 29.0], "elements": "Si O Si O O O O O O Si O O O O Si Si O Si O Si O O O O Si O Si Si O O Si O O Si Si Si O O O Si O Si O O O Si Si Si Si O O O O O O O O O O O Si Si O O Si O O Si O O O O O O O Hf Hf O O Hf O O O Hf O O Hf O Hf O O Hf O Hf O O Hf Hf O O Hf O O Hf O O O O Hf Hf Hf O O O O O Hf O Hf O O O O O O O O Hf Hf O O O Hf Hf Hf O O O O O O Hf Hf O Ca O O W Ca O O O Ca O Ca O Ca O W O O Ca O O", "tags": "00010100001101010001111001111001111101100101001000011001000111011110001111212111112121212121211111221211212122221112212222211211122122121222122211111111111111111111", "positions_angstrom": [[9.522, 5.212, 6.301], [1.116, 10.161, 7.512], [8.882, 2.516, 6.294], [8.768, 1.168, 10.174], [2.77, 6.05, 5.469], [4.472, 5.235, 12.527], [8.828, 3.955, 5.517], [6.67, 3.954, 8.867], [2.35, 8.626, 5.587], [1.227, 9.735, 5.922], [4.588, 8.34, 16.275], [0.556, 10.409, 15.265], [7.623, 1.512, 6.027], [4.14, 8.382, 9.858], [9.323, 7.994, 6.241], [3.345, 4.558, 9.06], [2.025, 3.406, 5.206], [4.542, 7.228, 8.752], [2.175, 1.933, 7.257], [9.922, 2.274, 10.238], [7.041, 9.922, 10.471], [1.994, 4.729, 9.935], [10.344, 2.34, 11.785], [5.944, 7.46, 7.933], [6.15, 8.318, 6.553], [2.85, 0.272, 9.325], [9.576, 9.973, 15.663], [0.03, 8.034, 9.238], [0.626, 1.766, 9.298], [8.635, 5.38, 7.669], [1.447, 2.0, 5.8], [4.932, 10.247, 11.722], [5.974, 1.982, 10.702], [3.645, 10.426, 12.671], [3.121, 5.959, 13.014], [1.117, 5.748, 10.916], [1.71, 0.561, 5.079], [4.177, 3.204, 9.376], [2.507, 9.701, 11.691], [3.375, 7.465, 6.037], [9.518, 6.581, 5.459], [6.288, 0.526, 11.408], [7.717, 8.217, 6.133], [4.411, 5.762, 9.373], [3.365, 7.484, 7.662], [2.111, 4.739, 6.182], [4.476, 8.253, 14.642], [8.258, 4.146, 8.644], [6.875, 0.624, 7.193], [3.033, 4.495, 7.478], [9.944, 7.774, 7.747], [6.924, 1.004, 12.783], [2.248, 6.578, 11.76], [5.924, 9.937, 6.646], [8.842, 2.826, 7.892], [9.478, 9.091, 9.894], [4.935, 7.755, 5.582], [0.576, 4.932, 6.681], [10.242, 9.147, 5.553], [1.514, 8.58, 9.52], [8.375, 10.22, 9.616], [5.697, 2.678, 9.274], [5.98, 1.523, 8.186], [0.099, 6.601, 9.961], [2.81, 9.325, 10.12], [9.132, 3.78, 10.045], [3.76, 9.596, 14.046], [1.67, 0.915, 8.409], [10.326, 1.927, 5.922], [8.086, 10.448, 8.039], [0.122, 5.07, 11.935], [5.964, 7.986, 14.094], [6.665, 5.491, 15.319], [8.7, 0.76, 16.323], [1.456, 4.647, 23.917], [1.337, 5.189, 18.186], [8.461, 6.092, 22.386], [10.195, 0.824, 18.344], [4.352, 8.97, 19.252], [10.42, 7.709, 19.777], [3.382, 0.491, 17.797], [1.475, 1.121, 20.27], [6.704, 2.256, 21.911], [10.129, 2.122, 19.825], [1.449, 2.204, 23.854], [8.579, 9.682, 14.411], [3.205, 3.499, 23.493], [1.467, 6.212, 20.208], [6.706, 3.506, 23.497], [0.008, 3.82, 18.864], [4.959, 9.898, 23.913], [5.162, 10.001, 17.346], [10.203, 7.499, 21.896], [3.134, 0.091, 19.704], [6.751, 8.884, 18.03], [1.685, 8.789, 19.611], [7.42, 0.944, 14.711], [8.408, 10.308, 18.284], [6.709, 10.226, 22.1], [8.462, 9.904, 23.911], [9.159, 3.913, 12.559], [3.209, 4.97, 22.101], [9.299, 8.916, 16.874], [6.637, 2.194, 19.742], [10.206, 10.225, 22.09], [8.874, 2.663, 14.195], [3.204, 2.249, 21.905], [8.707, 8.752, 19.653], [4.959, 0.841, 22.391], [10.209, 8.753, 23.479], [1.457, 0.838, 22.378], [10.198, 2.253, 21.899], [5.928, 0.114, 15.653], [7.226, 4.207, 12.497], [8.402, 6.244, 20.28], [8.457, 2.211, 23.863], [4.959, 6.088, 22.39], [4.024, 4.103, 15.44], [3.21, 8.751, 23.483], [6.719, 7.504, 21.904], [3.213, 7.498, 21.901], [3.211, 10.222, 22.093], [4.953, 4.65, 23.921], [2.236, 3.509, 17.33], [6.535, 2.833, 15.09], [1.458, 7.456, 23.849], [6.41, 3.815, 18.657], [3.287, 7.315, 19.736], [6.867, 7.525, 19.62], [8.469, 7.46, 23.861], [6.708, 4.977, 22.108], [4.861, 1.061, 20.27], [8.457, 0.845, 22.385], [1.458, 6.084, 22.382], [8.43, 4.832, 18.745], [4.952, 2.206, 23.867], [9.026, 5.193, 14.186], [4.964, 7.457, 23.86], [8.458, 4.654, 23.918], [10.208, 4.971, 22.097], [5.112, 6.522, 20.229], [6.714, 8.754, 23.489], [10.204, 3.5, 23.489], [1.46, 9.898, 23.904], [7.336, 7.756, 16.004], [1.375, 2.613, 15.022], [3.275, 1.446, 12.989], [2.23, 4.121, 15.48], [1.4, 1.288, 16.898], [3.464, 7.057, 14.155], [3.198, 6.062, 18.214], [8.373, 0.904, 20.196], [5.058, 3.128, 13.192], [8.398, 3.328, 20.048], [0.994, 1.166, 13.386], [7.076, 6.308, 18.053], [5.136, 5.076, 17.303], [2.172, 4.831, 13.723], [7.886, 4.135, 15.184], [6.644, 0.9, 18.203], [8.62, 4.086, 16.799], [6.415, 6.231, 12.872], [1.271, 5.527, 16.172], [10.138, 6.373, 18.314]]}, "structure_after_r2SCAN": {"cell_angstrom": [10.5, 10.5, 29.0], "elements": "Si O Si O O O O O O Si O O O O Si Si O Si O Si O O O O Si O Si Si O O Si O O Si Si Si O O O Si O Si O O O Si Si Si Si O O O O O O O O O O O Si Si O O Si O O Si O O O O O O O Hf Hf O O Hf O O O Hf O O Hf O Hf O O Hf O Hf O O Hf Hf O O Hf O O Hf O O O O Hf Hf Hf O O O O O Hf O Hf O O O O O O O O Hf Hf O O O Hf Hf Hf O O O O O O Hf Hf O Ca O O W Ca O O O Ca O Ca O Ca O W O O Ca O O", "tags": "00010100001101010001111001111001111101100101001000011001000111011110001111212111112121212121211111221211212122221112212222211211122122121222122211111111111111111111", "positions_angstrom": [[9.522, 5.212, 6.301], [1.116, 10.161, 7.512], [8.882, 2.516, 6.294], [8.813, 1.176, 10.167], [2.77, 6.05, 5.469], [4.526, 5.309, 12.574], [8.828, 3.955, 5.517], [6.67, 3.954, 8.867], [2.35, 8.626, 5.587], [1.227, 9.735, 5.922], [4.567, 8.502, 16.33], [0.665, 10.526, 15.371], [7.623, 1.512, 6.027], [4.144, 8.391, 9.848], [9.323, 7.994, 6.241], [3.358, 4.551, 9.06], [2.025, 3.406, 5.206], [4.542, 7.228, 8.752], [2.175, 1.933, 7.257], [9.946, 2.297, 10.251], [7.065, 9.969, 10.499], [2.02, 4.729, 9.946], [10.356, 2.37, 11.797], [5.944, 7.46, 7.933], [6.15, 8.318, 6.553], [2.86, 0.277, 9.314], [9.679, 10.071, 15.73], [0.037, 8.039, 9.244], [0.643, 1.782, 9.3], [8.635, 5.38, 7.669], [1.447, 2.0, 5.8], [4.939, 10.327, 11.691], [6.04, 2.026, 10.709], [3.665, 10.501, 12.658], [3.18, 6.056, 13.041], [1.168, 5.764, 10.93], [1.71, 0.561, 5.079], [4.186, 3.195, 9.369], [2.544, 9.723, 11.7], [3.375, 7.465, 6.037], [9.518, 6.581, 5.459], [6.32, 0.577, 11.436], [7.717, 8.217, 6.133], [4.42, 5.76, 9.358], [3.365, 7.484, 7.662], [2.111, 4.739, 6.182], [4.547, 8.385, 14.698], [8.258, 4.146, 8.644], [6.875, 0.624, 7.193], [3.033, 4.495, 7.478], [9.944, 7.774, 7.747], [6.938, 1.037, 12.826], [2.301, 6.61, 11.756], [5.924, 9.937, 6.646], [8.842, 2.826, 7.892], [9.464, 9.078, 9.893], [4.935, 7.755, 5.582], [0.576, 4.932, 6.681], [10.242, 9.147, 5.553], [1.509, 8.618, 9.535], [8.386, 10.236, 9.621], [5.709, 2.68, 9.278], [5.98, 1.523, 8.186], [0.146, 6.605, 9.958], [2.822, 9.343, 10.131], [9.144, 3.792, 10.036], [3.865, 9.722, 14.05], [1.67, 0.915, 8.409], [10.326, 1.927, 5.922], [8.086, 10.448, 8.039], [0.176, 5.08, 11.944], [6.059, 8.077, 14.236], [6.802, 5.549, 15.415], [8.768, 0.837, 16.389], [1.597, 4.729, 24.015], [1.476, 5.277, 18.28], [8.602, 6.174, 22.484], [10.309, 0.908, 18.405], [4.47, 9.053, 19.335], [10.551, 7.778, 19.884], [3.512, 0.606, 17.916], [1.598, 1.186, 20.362], [6.845, 2.338, 22.009], [10.271, 2.18, 19.914], [1.59, 2.286, 23.952], [8.728, 9.81, 14.431], [3.346, 3.581, 23.591], [1.6, 6.286, 20.299], [6.847, 3.588, 23.595], [0.178, 3.878, 18.955], [5.1, 9.98, 24.011], [5.261, 10.086, 17.426], [10.344, 7.581, 21.994], [3.272, 0.173, 19.814], [6.846, 8.94, 18.088], [1.803, 8.86, 19.721], [7.505, 0.998, 14.756], [8.526, 10.388, 18.366], [6.85, 10.308, 22.198], [8.603, 9.986, 24.009], [9.187, 3.957, 12.59], [3.35, 5.052, 22.199], [9.392, 8.992, 16.918], [6.774, 2.253, 19.844], [10.346, 10.307, 22.188], [8.96, 2.706, 14.224], [3.345, 2.331, 22.003], [8.837, 8.812, 19.707], [5.1, 0.923, 22.489], [10.35, 8.835, 23.577], [1.598, 0.92, 22.476], [10.338, 2.335, 21.997], [6.017, 0.219, 15.726], [7.275, 4.282, 12.524], [8.535, 6.312, 20.369], [8.598, 2.293, 23.961], [5.1, 6.171, 22.488], [4.135, 4.194, 15.466], [3.351, 8.834, 23.581], [6.86, 7.586, 22.002], [3.353, 7.58, 21.999], [3.352, 10.304, 22.191], [5.094, 4.732, 24.019], [2.399, 3.616, 17.396], [6.652, 2.912, 15.15], [1.599, 7.538, 23.947], [6.545, 3.877, 18.767], [3.423, 7.395, 19.838], [7.003, 7.586, 19.693], [8.609, 7.542, 23.96], [6.849, 5.059, 22.206], [5.005, 1.133, 20.371], [8.598, 0.927, 22.483], [1.599, 6.166, 22.48], [8.579, 4.896, 18.84], [5.093, 2.289, 23.965], [9.123, 5.229, 14.228], [5.105, 7.539, 23.958], [8.599, 4.736, 24.016], [10.348, 5.053, 22.195], [5.25, 6.606, 20.32], [6.855, 8.836, 23.587], [10.345, 3.582, 23.587], [1.601, 9.98, 24.002], [7.471, 7.804, 16.127], [1.478, 2.723, 15.089], [3.276, 1.518, 12.963], [2.34, 4.228, 15.552], [1.541, 1.386, 16.984], [3.551, 7.205, 14.124], [3.344, 6.138, 18.32], [8.512, 0.964, 20.282], [5.103, 3.202, 13.261], [8.549, 3.386, 20.121], [1.003, 1.27, 13.479], [7.214, 6.362, 18.136], [5.248, 5.091, 17.424], [2.231, 4.969, 13.804], [8.01, 4.192, 15.273], [6.763, 0.962, 18.3], [8.765, 4.138, 16.879], [6.452, 6.294, 13.025], [1.389, 5.624, 16.27], [10.27, 6.44, 18.415]]}, "run_times": ["melt and quench of 2 cells with the learned potential PET-MAD, 64 runs (164 atoms): 2,000 to 4,723 s each on 4 vCPUs (AMD EPYC, Intel Xeon).", "r²SCAN relaxation, 128 runs (164 atoms): 108 to 701 s each on 16 vCPUs (AMD EPYC, Intel Xeon).", "HSE06 single point, 4 runs (164 atoms): 412 to 460 s each on 16 vCPUs (AMD EPYC)."]}